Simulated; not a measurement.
{"formula": "PaOI", "space_group": "R-3m", "property": "electric field gradients and quadrupole couplings", "method": {"name": "r²SCAN+rVV10", "program": "dft", "known_error": "In our tests on 74 crystals, none a known magnet or with a U, 83 quadrupole couplings lay typically 10% from the measured ones, but small ones can be far off, and in four salts with nearly degenerate d orbitals Fe's Mössbauer splittings were mostly 1.6 to 3 times too large."}, "notes": ["The gradients are for atoms at rest. Vzz is the tensor's principal value of largest size. A coupling is the size of eQVzz/h, for the isotope's tabulated quadrupole moment Q (Stone, IAEA, INDC(NDS)-0833, 2021).", "Spin–orbit coupling is left out, which can move the gradients at and beside Pa and I. In our tests it moved some heavy elements' by next to nothing, and Bi's in Bi₂Se₃ by over half.", "The remaining notes are on the crystal's structure and ground state.", "Few compounds of Pa have been made, so a missing competing phase is likelier than usual.", "A partly filled 5f shell has several states in r²SCAN, and a calculation can end in one that is up to 0.1 eV per atom above the lowest, with another gap and another ranking of the magnetic orders.", "r²SCAN puts the filled 5f levels of protactinium too high and the empty ones too low, so the real gap may be much wider than r²SCAN's, as it was by 1.5 to 2 eV in our tests of three dioxides.", "r²SCAN+rVV10 can choose the wrong magnetic order, or give one to a crystal that really has none."], "caution": "The crystal's structure or ground state is in some doubt; see the notes after the results.", "values": {"sites": {"Pa": {"Vzz_1e21_V_per_m2": null}, "O": {"Vzz_1e21_V_per_m2": 1.52, "asymmetry": 0.05, "isotope": "17O", "quadrupole_coupling_size_MHz": 0.943, "highest_NQR_line_MHz": 0.283}, "I": {"Vzz_1e21_V_per_m2": 9.88, "asymmetry": 0.06, "Vzz_axis": "along c", "isotope": "127I", "quadrupole_coupling_size_MHz": 164, "highest_NQR_line_MHz": 49.3}}}, "structure": {"cell": {"a": 3.97, "c": 32.462}, "sites": [["Pa", "6c", 0, 0, 0.2082], ["O", "6c", 0, 0, 0.1348], ["I", "6c", 0, 0, 0.3871]], "relaxed_in": "r²SCAN+rVV10", "starting_structure": "a calculated one from the Alexandria database"}, "ground_state": {"method": "r²SCAN+rVV10", "program": "dft", "energy_above_hull_meV_per_atom": 16, "magnetic_order": "antiferromagnetic"}, "notes_on_the_results": {"notes": ["In 10²¹ V/m², Vzz comes out as +22.1 (asymmetry 0.08) at Pa. That isn't given as a value, since the f shell may be partly filled, and this calculation can't be relied on for which of its orbitals are filled.", "Among the atoms of I, Vzz lies along 2 different directions.", "By Löwdin's projections, I's p orbital along the axis of Vzz holds 1.69 electrons, and the two across it 1.73 each on average. These counts move charge from anions to cations, so they compare only between sites with like neighbours, and to about 0.03 electron. In our tests an imbalance of under 0.2 electron followed the gradient poorly.", "The gradients are those of the magnetic state, whose order, uneven filling of the orbitals or slight distortion can give a site a gradient or an asymmetry that the structure's symmetry forbids. Where it makes a site's atoms differ, the largest is given. Vzz runs from +8.68 to +9.88 at I and from +0.35 to +1.52 at O. An NQR line leaves out the hyperfine field of that order, which would split it.", "The remaining notes are on the crystal's structure and ground state.", "The ground state's moments on protactinium are the spins alone, without the orbital moments that spin–orbit coupling brings. The real moments on protactinium, and their order, may be quite different, or they may vanish.", "In its magnetic order, a distortion strains the crystal by up to 0.3% and shifts atoms by up to 0.07 Å, which is averaged out in the structure that is given.", "The ground state's band edges weren't searched for again with spin–orbit coupling, so its gap with that may be too wide."]}, "run_times": {"this_property": ["r²SCAN+rVV10 single point with electric field gradients (24 atoms, 400 k-points, spin-polarised): 6.4 min on 16 vCPUs (Intel Xeon).", "r²SCAN+rVV10 single point (24 atoms, 400 k-points, spin-polarised): 6.8 min on 16 vCPUs (Intel Xeon).", "Together these used 3.5 vCPU-hours."]}}